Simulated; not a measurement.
{"formula": "RbAu(N3)4", "space_group": "C2/c", "property": "relaxed structure and formation energy", "method": {"name": "r²SCAN", "program": "dft", "known_error": "On compounds other than oxides and halides in our tests, it missed measured formation enthalpies by 0.06 eV per atom and volumes by 1.6% on average. Its competing phases and elements may have used any of our builds. Put on one zero, their energies agreed within 0.13 meV per atom in nine of ten, but about one magnetic run in fifty ended in another state."}, "notes": ["The values with spin–orbit coupling rest on a further run, with no atom moved. All the others leave it out.", "The hull is built from a list of measured and predicted phases of these elements, in the same method. Most of those were relaxed by a learned potential and then loosely by DFT, which in a few left the potential's cell as it was.", "In our tests the cohesive energies of 22 transition metals missed by 0.4 eV per atom on average, and a compound carries its elements' errors in proportion.", "A label such as N1 counts that element's sites, in the structure's order.", "The formation energy is relative to bcc Rb, fcc Au and N₂ molecules.", "Our list of phases has no other structure of this formula, so none was compared.", "r²SCAN makes azides too stable beside N₂. In our tests without dispersion, 11 metal azides all came out below their measured formation enthalpies (Gray and Waddington, 1956, Proc. R. Soc. Lond. A 235, 106), by 0.5 to 1.1 eV for each N₃ group. So an azide can seem stable though the real one would release energy by giving off N₂.", "The gap in r²SCAN is typically 20 to 30% too narrow, by our tests."], "values": {"formation_energy_eV_per_atom": 0.492, "energy_above_hull_meV_per_atom": 565, "cohesive_energy_eV_per_atom": 3.91, "band_gap_eV": 1.76, "gap_is_direct": false, "least_direct_gap_eV": 1.84, "density_g_per_cm3": 3.31, "volume_Å3_per_atom": 16.15, "magnetic_order": "none", "formation_energy_with_spin_orbit_eV_per_atom": 0.487, "band_gap_with_spin_orbit_eV": 1.75, "least_direct_gap_with_spin_orbit_eV": 1.86, "dimensions_of_bonding": 3, "is_polar": false, "nearest_neighbours_Å": {"N–N": 1.14, "Au–N": 2.04, "Rb–N": 3.06}, "neighbours": {"Rb": "10 N at 3.06 to 3.24 Å [6 more N at 3.87 to 3.93 Å]", "Au": "4 N (2 at 2.04 and 2 at 2.06 Å) [AuN₄ square, angles 84 to 98°]", "N1 and N5": "1 N at 1.14 to 1.15 Å and 2 Rb at 3.06 to 3.24 Å", "N2 and N6": "2 N at 1.14 to 1.21 Å (173 to 176° apart)", "N3": "1 N at 1.21 Å, 1 Au at 2.06 Å (N–N–Au 116°) and 1 Rb at 3.16 Å", "N4": "1 N at 1.21 Å and 1 Au at 2.04 Å (N–N–Au 120°)"}, "lowest_mixture_of_other_formulas": [{"formula": "N2", "space_group": "Pa-3", "share_of_atoms": 0.735, "formation_energy_eV_per_atom": -0.016, "structure_is_from": "the Materials Project"}, {"formula": "RbN3", "space_group": "I4/mcm", "share_of_atoms": 0.163, "formation_energy_eV_per_atom": -0.183, "structure_is_from": "the Materials Project"}, {"formula": "Rb3Au7", "space_group": "Cmmm", "share_of_atoms": 0.102, "formation_energy_eV_per_atom": -0.31, "structure_is_from": "the Materials Project"}], "energy_above_that_mixture_meV_per_atom": 565}, "structure": {"cell": {"a": 10.634, "b": 10.64, "c": 7.992, "beta": 90.81}, "sites": [["Rb", "4e", 0, 0.0803, 0.25], ["Au", "4e", 0, 0.4909, 0.25], ["N", "8f", 0.0954, 0.1813, 0.9171], ["N", "8f", 0.1095, 0.2809, 0.8664], ["N", "8f", 0.1203, 0.3471, 0.3164], ["N", "8f", 0.137, 0.3834, 0.8132], ["N", "8f", 0.1895, 0.1013, 0.5472], ["N", "8f", 0.217, 0.3771, 0.3865]], "relaxed_in": "r²SCAN", "before_relaxation": {"source": "a calculated one from the Materials Project", "space_group": "C2/c", "cell": {"a": 10.73, "b": 10.905, "c": 8.386, "beta": 91.17}, "sites": [["Rb", "4e", 0, 0.0852, 0.25], ["Au", "4e", 0, 0.4933, 0.25], ["N", "8f", 0.0945, 0.1819, 0.9136], ["N", "8f", 0.1083, 0.2812, 0.8671], ["N", "8f", 0.1192, 0.3514, 0.3223], ["N", "8f", 0.1356, 0.383, 0.8201], ["N", "8f", 0.1919, 0.0974, 0.5411], ["N", "8f", 0.2149, 0.3811, 0.3921]]}}, "notes_on_the_results": {"notes": ["DFT reaches this structure both by itself and after a learned potential has taken the relaxation's first steps. No distortion of lower symmetry was looked for, except any that an order of spins or orbitals brings, so the crystal may be unstable against one.", "No moments survive from a start with parallel spins.", "The band gap is indirect, from the zone-boundary point k = (0, 1, 0) to Γ. The least direct gap lies at a point near k = (0.32, 0.37, −0.21). Here k is in the reciprocal axes of the conventional cell."]}, "run_times": {"relaxation_and_ground_state": ["r²SCAN single point, 3 runs (28 atoms): from 8 s (24 k-points, spin-polarised) to 13 s (96 k-points) on 16 vCPUs (AMD EPYC), summing to 33 s.", "r²SCAN single point (28 atoms, 18 k-points): 14 s on 4 vCPUs (AMD EPYC).", "r²SCAN relaxation, 2 runs (28 atoms): 11 s (18 k-points, 7 steps) and 14 s (24 k-points, 9 steps) on 16 vCPUs (AMD EPYC).", "r²SCAN single point with band energies, 3 runs (28 atoms, 24 k-points): from 10 s (bands at 44 k-points) to 12 s (bands at 15 k-points) on 16 vCPUs (AMD EPYC), summing to 32 s.", "r²SCAN+SOC single point with band energies (28 atoms, 18 k-points, bands at 12 k-points): 20 s on 16 vCPUs (AMD EPYC).", "Together these used 30 vCPU-minutes."]}}